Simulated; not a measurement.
{"formula": "C12H9ClMnN8", "space_group": "P-1", "property": "relaxed structure and formation energy", "method": {"name": "r²SCAN+rVV10", "program": "dft", "known_error": "On molecular and organic crystals with hydrogen in our tests, none with a Hubbard U, it put 14 formation energies 0.1 eV per atom below their measured enthalpies, and made volumes 5% too small, on average. Its competing phases and elements may have used any of our builds. Put on one zero, their energies agreed within 0.13 meV per atom in nine of ten, but about one magnetic run in fifty ended in another state."}, "notes": ["The hull is built from a list of measured and predicted phases of these elements, in the same method. Most of those were relaxed by a learned potential and then loosely by DFT, which in a few left the potential's cell as it was.", "In our tests the cohesive energies of 22 transition metals missed by 0.4 eV per atom on average, and a compound carries its elements' errors in proportion.", "The formation energy leaves out zero-point energy, which matters with so much hydrogen.", "An organic compound can lie far above the hull and still keep, since its bonds change only over high barriers.", "The groups are judged by their atoms' distances, and leave out bonds to metals.", "A label such as C1 counts that element's sites, in the structure's order.", "The formation energy is relative to antiferromagnetic δ-Mn (lower in r²SCAN+rVV10 than its usual form), graphite, N₂ molecules, H₂ molecules and Cl₂ molecules.", "Our list of phases has no other structure of this formula, so none was compared.", "r²SCAN makes azides too stable beside N₂. In our tests without dispersion, 11 metal azides all came out below their measured formation enthalpies (Gray and Waddington, 1956, Proc. R. Soc. Lond. A 235, 106), by 0.5 to 1.1 eV for each N₃ group. So an azide can seem stable though the real one would release energy by giving off N₂.", "Its gap is called direct or indirect in the zone of the magnetic cell, which is twice as large as the crystal's primitive cell and folds its bands.", "Without a U, the gap in r²SCAN+rVV10 of a compound with moments on an open d shell can be several times too narrow.", "r²SCAN+rVV10 can choose the wrong magnetic order, or give one to a crystal that really has none."], "structure": {"cell": {"a": 7.851, "b": 9.488, "c": 9.789, "alpha": 72.31, "beta": 78.78, "gamma": 80.06}, "sites": [["Mn", "2i", 0.1526, 0.0727, 0.0482], ["C", "2i", -0.0009, 0.2542, 0.2623], ["C", "2i", 0.0793, 0.7061, 0.6119], ["C", "2i", 0.1098, 0.3526, 0.1511], ["C", "2i", 0.1299, 0.9621, 0.663], ["C", "2i", 0.1876, 0.8007, 0.5091], ["C", "2i", 0.2153, 0.9297, 0.5356], ["C", "2i", 0.286, 0.4205, 0.9248], ["C", "2i", 0.3123, 0.5607, 0.9319], ["C", "2i", 0.3688, 0.3733, 0.8036], ["C", "2i", 0.4209, 0.6487, 0.8225], ["C", "2i", 0.4802, 0.4592, 0.6951], ["C", "2i", 0.4945, 0.4035, 0.2946], ["N", "2i", 0.0245, 0.8731, 0.762], ["N", "2i", 0.045, 0.8615, 0.0969], ["N", "2i", 0.0628, 0.7501, 0.1943], ["N", "2i", 0.0801, 0.6421, 0.2877], ["N", "2i", 0.1812, 0.3216, 0.0319], ["N", "2i", 0.349, 0.0002, 0.191], ["N", "2i", 0.3459, 0.0191, 0.876], ["N", "2i", 0.5012, 0.9906, 0.1549], ["H", "2i", 0.0541, 0.6037, 0.5962], ["H", "2i", 0.1266, 0.4533, 0.1763], ["H", "2i", 0.1466, 0.0625, 0.687], ["H", "2i", 0.248, 0.7757, 0.4085], ["H", "2i", 0.2489, 0.6038, 0.022], ["H", "2i", 0.2983, 1.006, 0.457], ["H", "2i", 0.3444, 0.2676, 0.7952], ["H", "2i", 0.4382, 0.7574, 0.828], ["H", "2i", 0.454, 0.5795, 0.397], ["Cl", "2i", 0.3581, 0.2947, 0.4325]], "relaxed_in": "r²SCAN+rVV10", "before_relaxation": {"source": "a measured one from the Crystallography Open Database", "space_group": "P-1", "cell": {"a": 8.005, "b": 9.731, "c": 9.953, "alpha": 74.58, "beta": 76.42, "gamma": 83.3}, "sites": [["Mn", "2i", 0.1544, 0.0759, 0.0445], ["C", "2i", 0.0035, 0.2554, 0.2634], ["C", "2i", 0.0766, 0.706, 0.6119], ["C", "2i", 0.1162, 0.3509, 0.1499], ["C", "2i", 0.1271, 0.958, 0.6583], ["C", "2i", 0.1849, 0.7977, 0.5083], ["C", "2i", 0.2116, 0.9254, 0.532], ["C", "2i", 0.2948, 0.4199, 0.9234], ["C", "2i", 0.3091, 0.5586, 0.9274], ["C", "2i", 0.3827, 0.3777, 0.8061], ["C", "2i", 0.4125, 0.6489, 0.8187], ["C", "2i", 0.4904, 0.4666, 0.6969], ["C", "2i", 0.4952, 0.3985, 0.2941], ["N", "2i", 0.02, 0.8712, 0.7598], ["N", "2i", 0.0385, 0.8675, 0.0918], ["N", "2i", 0.055, 0.7602, 0.181], ["N", "2i", 0.0701, 0.6575, 0.2667], ["N", "2i", 0.1901, 0.3194, 0.0328], ["N", "2i", 0.3495, 0.0099, 0.1776], ["N", "2i", 0.3533, 0.0306, 0.8638], ["N", "2i", 0.4985, 0.99, 0.1541], ["H", "2i", 0.0573, 0.6187, 0.5984], ["H", "2i", 0.1352, 0.4384, 0.1632], ["H", "2i", 0.1457, 0.0447, 0.6734], ["H", "2i", 0.2393, 0.7738, 0.4234], ["H", "2i", 0.2472, 0.5913, 0.0055], ["H", "2i", 0.2855, 0.9889, 0.464], ["H", "2i", 0.3703, 0.2863, 0.7988], ["H", "2i", 0.4192, 0.7426, 0.8225], ["H", "2i", 0.4478, 0.5653, 0.3817], ["Cl", "2i", 0.3632, 0.2856, 0.4344]]}}, "values": {"formation_energy_eV_per_atom": 0.059, "energy_above_hull_meV_per_atom": 337, "cohesive_energy_eV_per_atom": 4.99, "band_gap_eV": 0.97, "gap_is_direct": true, "least_direct_gap_eV": 0.97, "density_g_per_cm3": 1.75, "volume_Å3_per_atom": 10.91, "magnetic_order": "antiferromagnetic", "kind_of_order_is_decided_in_this_method": true, "net_moment_μB_per_formula_unit": 0.0, "covalent_groups_of_non_metals_per_formula_unit": {"C12H9ClN2": 1, "N3": 2}, "dimensions_of_bonding": 1, "is_polar": false, "nearest_neighbours_Å": {"C–H": 1.08, "N–N": 1.16, "C–N": 1.29, "C–C": 1.38, "C–Cl": 1.73, "Mn–N": 2.16}, "neighbours": {"Mn": "6 N at 2.16 to 2.36 Å [MnN₆ octahedron, angles 74 to 105°]", "C1 and C7": "1 N at 1.35 to 1.41 Å and 2 C at 1.39 to 1.45 Å", "C2, C5, C6, C8, C9, C10 and C11": "1 H at 1.08 Å and 2 C at 1.38 to 1.40 Å (C–C–C 118 to 121°)", "C3 and C4": "1 H at 1.08 to 1.09 Å, 1 N at 1.29 to 1.33 Å and 1 C at 1.39 to 1.45 Å (N–C–C 122 to 123°)", "C12": "2 C at 1.39 Å (121° apart) and 1 Cl at 1.73 Å", "N1 and N5": "2 C at 1.29 to 1.41 Å (118 to 120° apart) and 1 Mn at 2.23 to 2.36 Å", "N2": "1 N at 1.20 Å and 2 Mn at 2.19 Å", "N3 and N8": "2 N at 1.16 to 1.20 Å (177 to 180° apart)", "N4": "1 N at 1.16 Å", "N6 and N7": "1 N at 1.17 Å and 1 Mn at 2.16 to 2.17 Å (N–N–Mn 126 to 137°)", "H1, H2, H3, H4, H5, H6, H7, H8 and H9": "1 C at 1.08 to 1.09 Å", "Cl": "1 C at 1.73 Å"}, "shortest_distances_of_other_pairs_Å": {"Mn–Mn": 3.37}, "lowest_mixture_of_other_formulas": [{"formula": "C3H6N6", "space_group": "P2_1/c", "share_of_atoms": 0.484, "formation_energy_eV_per_atom": -0.23}, {"formula": "C", "share_of_atoms": 0.29}, {"formula": "Mn(NH3)2Cl2", "space_group": "C2/m", "share_of_atoms": 0.177, "formation_energy_eV_per_atom": -0.808, "structure_is_from": "the Materials Project"}, {"formula": "MnN", "space_group": "Fm-3m", "share_of_atoms": 0.032, "formation_energy_eV_per_atom": -0.664, "structure_is_from": "the Materials Project"}, {"formula": "N2", "space_group": "P4_2/mnm", "share_of_atoms": 0.016, "formation_energy_eV_per_atom": -0.047, "structure_is_from": "the Materials Project"}], "energy_above_that_mixture_meV_per_atom": 337}, "measured": ["Measured at an unlisted temperature: a = 8.005 Å, b = 9.731 Å, c = 9.953 Å, α = 74.58°, β = 76.42° and γ = 83.30° (Inorganic Chemistry, 2003; COD 4313701). The relaxed volume is 6.7% smaller. In the measured cell, the relaxed fractional coordinates put every atom but H within 0.25 Å of its measured place, and every H within 0.31 Å. A measured place of H is often rough, above all where it was found with X-rays, which hardly see H and put it too near the atom that it is bonded to. One C atom's 2 nearest C in the measured crystal lie at a mean of 1.37 Å, and in the relaxed one the same atoms lie at a mean of 1.40 Å. Either the calculation or the measurement may be at fault, since published coordinates are often much less sure than the cell."], "notes_on_the_results": {"notes": ["DFT reaches this structure both by itself and after a learned potential has taken the relaxation's first steps. No distortion of lower symmetry was looked for, except any that an order of spins or orbitals brings, so the crystal may be unstable against one.", "Its volume ends 7% smaller than in the measured structure from which it began. The calculation leaves out thermal and zero-point expansion.", "Through its 6 N, Mn shares an edge with 1 Mn. That count leaves out C and Cl.", "The strongest bonds, judged by their lengths, form chains, and the shortest contact between those is H–H at 2.26 Å. Between atoms other than H it is C–N at 3.23 Å."]}, "run_times": {"relaxation_and_ground_state": ["The learned potential PET-OMat, first guess at the structure, which DFT may not use (62 atoms): 65 s on 4 vCPUs (Intel Xeon).", "r²SCAN+rVV10 single point, 67 runs (spin-polarised): from 16 s (62 atoms, 36 k-points, light settings) to 2.3 min (124 atoms, 36 k-points, light settings) on 16 vCPUs, summing to 48 min.", "r²SCAN+rVV10 relaxation, 16 runs (spin-polarised): from 25 s (62 atoms, 18 k-points, 2 steps) to 7.8 min (62 atoms, 54 k-points, 31 steps) on 16 vCPUs, summing to 33 min.", "r²SCAN+rVV10 single point with band energies, 2 runs (124 atoms, 32 k-points, spin-polarised): 3.8 min (bands at 75 k-points) and 5.8 min (bands at 96 k-points) on 16 vCPUs (AMD EPYC).", "Together these used 24 vCPU-hours."]}}